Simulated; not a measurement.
{"formula": "C6H5ClN2O", "space_group": "P2_1/c", "property": "effective masses", "method": {"name": "r²SCAN+rVV10 without spin–orbit coupling or phonons, as the bare bands' conductivity masses, averaged over each edge's carriers at 300 K", "program": "The DFT code and BoltzTraP2 26.3.1"}, "notes": ["A carrier's mass is the harmonic mean over directions.", "The distance to the next band is the least at one k-point, among the states within 0.1 eV of the edge.", "A density-of-states mass gives the effective density of states at 300 K, and can lie under the conductivity mass where a band isn't parabolic.", "Coordinates of k are in the reciprocal axes of the conventional cell.", "The remaining notes are on the crystal's structure and ground state.", "In a crystal of molecules, the gap in r²SCAN+rVV10 was typically 35 to 45% narrower than by G₀W₀ in our tests."], "caution": "Some of these results are doubtful; see the notes after them.", "structure": {"cell": {"a": 6.954, "b": 13.51, "c": 9.59, "beta": 135.68}, "sites": [["C", "4e", 0.0165, 0.1239, 0.1947], ["C", "4e", 0.0403, 0.5237, 0.3221], ["C", "4e", 0.149, 0.5431, 0.7232], ["C", "4e", 0.2572, 0.1546, 0.2535], ["C", "4e", 0.3218, 0.2371, 0.7778], ["C", "4e", 0.4336, 0.0803, 0.2976], ["H", "4e", 0.1129, 0.6223, 0.7117], ["H", "4e", 0.1262, 0.6786, 0.3392], ["H", "4e", 0.2255, 0.497, 0.3683], ["H", "4e", 0.3473, 0.2445, 0.5773], ["H", "4e", 0.4164, 0.128, 0.6858], ["O", "4e", 0.3344, 0.1875, 0.893], ["N", "4e", 0.3569, 0.2003, 0.6685], ["N", "4e", 0.3838, 0.5152, 0.7838], ["Cl", "4e", 0.2509, 0.611, 0.1122]], "relaxed_in": "r²SCAN+rVV10", "starting_structure": "a measured one from the Crystallography Open Database"}, "values": {"electron_mass_mₑ": 12, "electron_masses_by_direction_mₑ": {"along b": 7.5, "at 5° from [10−1]": 13, "at 20° from [101]": 21}, "electron_density_of_states_mass_mₑ": 10, "effective_density_of_conduction_states_at_300_K_per_cm3": 8.5e+20, "conduction_bottom_at": "near k = (0.2, 0, −0.33)", "distance_to_the_next_conduction_band_eV": 0.0, "hole_mass_mₑ": 4.9, "hole_masses_by_direction_mₑ": {"at 13° from c": 3.6, "along b": 3.8, "at 13° from the normal to the bc plane": 16}, "hole_density_of_states_mass_mₑ": 5.1, "effective_density_of_valence_states_at_300_K_per_cm3": 2.9e+20, "valence_top_at": "Γ", "distance_to_the_next_valence_band_eV": 0.0}, "ground_state": {"method": "r²SCAN+rVV10", "program": "dft", "energy_above_hull_meV_per_atom": 268, "magnetic_order": "none"}, "notes_on_the_results": {"notes": ["HSE06 puts the valence top at zone-boundary point k = (0, 0.5, 0.5), so the holes' masses may differ from these.", "The remaining notes are on the crystal's structure and ground state.", "Its volume ends 7% smaller than in the measured structure from which it began. The calculation leaves out thermal and zero-point expansion."], "on_the_method": {"known_error": "We have no test on crystals of molecules or on bands as narrow as its electrons' and holes', whose masses depend strongly on the functional, and whose real carriers often hop as small polarons."}}, "run_times": {"this_property": ["r²SCAN+rVV10 single point with band energies, 6 runs (60 atoms, 16 k-points): from 15 s (bands at 2 k-points) to 86 s (bands at 320 k-points) on 16 vCPUs (Intel Xeon), summing to 5.9 min.", "BoltzTraP2, band interpolation and Boltzmann transport (60 atoms, 13 bands, 465 irreducible k-points): 4 s on 4 vCPUs (AMD EPYC).", "Together these used 95 vCPU-minutes."]}}